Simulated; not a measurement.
{"formula": "CsNiF3", "space_group": "P6_3/mmc", "property": "refractive index and optical absorption", "method": {"name": "r²SCAN+U by independent particles, moved to HSE06's gap, without excitons, local fields, phonons or spin–orbit coupling", "program": "dft", "known_error": "We have no test on magnets, and in our tests on 54 other crystals with direct gaps over 1.2 eV, it missed the refractive index measured below the gap by 3% on average."}, "notes": ["In a magnet one shift for all transitions is crude, and those within an ion's own shell, which colour many such crystals, are missing.", "The onsets share the error of HSE06's gap. In our tests on 44 magnetic insulators of 3d metals, HSE06 missed the measured gap, mostly an edge of absorption, by 0.7 eV on average, and was usually too wide.", "The remaining notes are on the crystal's structure and ground state.", "In our tests on five chlorides and bromides, the gap in r²SCAN with a U was up to 1.5 eV too narrow. We have tested no fluoride, whose gap may be several eV too narrow.", "r²SCAN+U can choose the wrong magnetic order, or give one to a crystal that really has none."], "caution": "The crystal's structure or ground state is in some doubt; see the notes after the results.", "values": {"refractive_index_at_long_wavelengths": 1.53, "electronic_permittivity": 2.33, "refractive_index_at_589_nm": 1.54, "refractive_index_at_589_nm_by_polarisation": {"across c": 1.53, "along c": 1.55}, "birefringence_at_long_wavelengths": 0.02, "birefringence_at_589_nm": 0.022, "abbe_number": 75, "onset_of_direct_absorption_at_1_per_μm_eV": 6.36, "onset_above_band_gap_eV": 0.18, "onset_of_direct_absorption_at_10_per_μm_eV": 7.84, "direct_absorption_at_589_nm_per_μm": 0, "efficiency_of_an_ideal_solar_cell_0.5_μm_thick_by_direct_absorption_percent": 0.0}, "measured": ["Measured: refractive index 1.4784 (at 589 nm, middle principal value).", "Measured: refractive index 1.5102 (at 589 nm, greatest principal value)."], "structure": {"cell": {"a": 6.24, "c": 5.216}, "sites": [["Cs", "2c", "1/3", "2/3", 0.25], ["Ni", "2a", 0, 0, 0], ["F", "6h", 0.8578, 0.7156, 0.25]], "relaxed_in": "r²SCAN+U (U = 2.4 eV on Ni)", "starting_structure": "a calculated one from the Materials Project"}, "ground_state": {"method": "r²SCAN+U", "program": "dft", "energy_above_hull_meV_per_atom": 8, "magnetic_order": "ferromagnetic", "kind_of_order_is_decided_in_this_method": false}, "notes_on_the_results": {"notes": ["Every transition is moved up by 1.02 eV, which makes the least direct gap 6.19 eV, as in HSE06. That is also its band gap.", "The transition across r²SCAN+U's least direct gap, at M, is forbidden or nearly so: its Kane energy 2|p|²/m is under 0.01 eV. The first transition at that point whose mean Kane energy is 1 eV or more lies 2.01 eV higher.", "Some polarisation reaches 1 per μm at 6.34 eV, and at 6.65 eV all of them do, a spread of 0.31 eV. By axis, it is first reached at 6.34 eV across c and 6.65 eV along c.", "Up to 13 eV, the mean ε₂, smoothed, has peaks of 1.3 at 8.0 eV, 1.6 at 9.2 eV and 1.7 at 9.8 eV.", "The remaining notes are on the crystal's structure and ground state.", "The crystal lies 8 meV per atom above another structure of this formula, one from the Materials Project in space group R-3m.", "The magnetic order is undecided, since the lowest states are too close to rank with confidence."]}, "run_times": {"this_property": ["HSE06 single point with band energies (10 atoms, 36 k-points, bands at 3 k-points, spin-polarised): 21 s on 16 vCPUs (AMD EPYC).", "r²SCAN+U single point with independent-particle optics, 2 runs (10 atoms, 252 k-points, spin-polarised): 39 s (1 k-point for the optics, 32 empty bands) and 9.9 min (46 empty bands) on 4 vCPUs (AMD EPYC).", "Together these used 48 vCPU-minutes."]}}